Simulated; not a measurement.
{"formula": "LiIrSn4", "space_group": "I4/mcm", "property": "Mössbauer parameters", "of": {"nucleus": "193Ir"}, "method": {"name": "r²SCAN", "program": "dft", "known_error": "These runs use's own PAW data, which differ from the ground state's."}, "notes": ["Spin–orbit coupling is left out, which can move the gradients at and beside Ir and Sn. In our tests it moved some heavy elements' by next to nothing, and Bi's in Bi₂Se₃ by over half."], "structure": {"cell": {"a": 6.62, "c": 11.399}, "sites": [["Li", "4c", 0, 0, 0], ["Ir", "4a", 0, 0, 0.25], ["Sn", "16l", 0.1578, 0.6578, 0.135]], "relaxed_in": "r²SCAN", "starting_structure": "a measured one from the Crystallography Open Database"}, "values": {"sites": {"Ir": {"isomer_shift_mm_per_s": -0.72, "quadrupole_splitting_mm_per_s": 0.04, "Vzz_1e21_V_per_m2": 0.29, "asymmetry": 0, "Vzz_axis": "along c (towards a neighbouring Li)"}}}, "ground_state": {"method": "r²SCAN", "program": "dft", "energy_above_hull_meV_per_atom": 0, "magnetic_order": "none"}, "notes_on_the_results": {"notes": ["The parameters are for atoms at rest. Velocities are for the γ ray of 73 keV. The splitting has the sign of eQVzz, for the ground level's tabulated quadrupole moment Q of +751 mb (Stone, IAEA, INDC(NDS)-0833, 2021).", "At Ir, a coarser mesh of k-points changes the quadrupole splitting by 0.01 mm/s.", "By Löwdin's projections in the DFT code, Ir's d orbitals hold 8.17 electrons, and dxy + dx²−y² − (dxz + dyz)/2 − dz² is −0.16, with z along the axis of Vzz. These counts move charge from anions to cations, so they compare only between sites with like neighbours, and to about 0.03 electron. A positive imbalance makes Vzz more positive, but uneven p orbitals, which aren't counted, often outweigh it.", "The isomer shift is against Ir metal, from the density at the nucleus by a straight line that is fitted to the measured shifts of 7 sites. So few sites make the known error itself unsure, and five of them are complex ions, which we calculated in salts of our own choice."]}, "run_times": {"this_property": ["r²SCAN single point with electric field gradients (12 atoms, 800 k-points): 47 s on 4 vCPUs (Intel Xeon).", "r²SCAN single point with electric field gradients on a coarser k-mesh as a check (12 atoms, 432 k-points): 15 s on 4 vCPUs (AMD EPYC).", "r²SCAN single point (12 atoms, 432 k-points): 36 s on 4 vCPUs (AMD EPYC).", "Together these used 6.5 vCPU-minutes."]}}